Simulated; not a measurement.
{"material": "amorphous SiO₂/largely crystalline HfO₂ with an oxide layer of 75% Nb and 25% Sc", "family": "dipole layers between amorphous silica and largely crystalline hafnia", "design": {"dopant": "Sc", "codopant": "Nb", "share": 75}, "added_cations_1e14_per_cm2": {"Nb": 5.44, "Sc": 1.81}, "method": "Learned potentials made this structure. NEP89 quenched the two films, and PET-MAD relaxed them, and then, with every mass set to 25 u, melted the middle of the stack at 5000 K, held it at 3200 K for 4.5 ps, cooled it to 1400 K in 9 ps and then to 100 K, and relaxed it. r²SCAN at 500 eV (PAW, Γ point, dipole correction) then relaxed it for up to 12 steps, towards 0.12 eV/Å. Atoms tagged 0 stayed where the potentials put them, and those tagged 2 moved as one body. The undoped stacks' and crystalline oxides' values were calculated beforehand in the DFT code, with the same PAW files. A threshold shift is the vacuum step of a blank, which is the same stack with a layer of HfO₂, less this stack's.", "check_against_measurements": "This method missed its check: for six elements, differences between mean shifts were 0.32 V off, where 0.25 was allowed and predicting no change gives 0.44. That supports a large change's direction, and not its size. The other quantities are unchecked. No measured shift was compared for Nb. Measured with Sc alone, in other stacks: −0.05 V for a whole film of its oxide, with fixed charge taken out (Adachi et al., ECS Transactions 11(4), 157, 2007).", "limits": "There is no silicon channel, gate metal or fixed charge, and the layer was put at the interface by hand. The potentials have no explicit long-range electrostatics. PET-MAD's energies favour large dipoles more than r²SCAN's do, so it probably exaggerates differences between layers. The slab's free faces can set its gap. The melt's height is fixed by an assumed volume for each oxide, which the added thickness mostly repeats.", "note": "This is one small glass. Its step scatters from glass to glass by 0.6 to 1.2 V, depending on the layer, so only the mean of many is a prediction. A state's shares are as the DFT code divides it among the atoms, and another division would give other shares.", "zero_of_the_shifts": "The blank only adds HfO₂ to HfO₂, which should shift nothing, yet its vacuum step lies 0.26 ± 0.05 V from that of the stack with no layer, for an unknown cause. So the zero of these shifts is unsure by about that much, and those from the blank were mostly more negative than the measured ones. This layer's mean shift is negative from the blank and positive from the stack with no layer, so the calculation doesn't show which way it moves a threshold.", "threshold_shift_of_all_cells_V": {"mean": -0.205, "standard_error": 0.066, "cells": 126, "mean_from_the_stack_with_no_layer": 0.056}, "r2SCAN": {"vacuum_step_hafnia_less_silica_eV": -1.574, "slab_gap_eV": 3.526, "highest_filled_state_shares": {"O": 0.95, "Si": 0.03, "Hf": 0.0, "Nb": 0.0, "Sc": 0.01}, "lowest_empty_state_shares": {"O": 0.31, "Si": 0.0, "Hf": 0.07, "Nb": 0.61, "Sc": 0.0}, "threshold_shift_V": 0.8, "largest_force_left_eV_per_angstrom": 0.087, "dopants": {"Nb": {"effective_coordination_number": 4.91, "oxygen_bond_angstrom": 1.929, "share_of_its_oxygens_on_Si": 0.12, "share_of_its_oxygens_on_Hf": 0.65}, "Sc": {"effective_coordination_number": 5.52, "oxygen_bond_angstrom": 2.143, "share_of_its_oxygens_on_Si": 0.08, "share_of_its_oxygens_on_Hf": 0.75}}, "Si_O_Si_bridges": 45, "oxygens_on_one_Si": 6, "O_O_bonds": 0}, "structure_from_the_learned_potentials": {"cell_angstrom": [10.5, 10.5, 30.0], "elements": "O O O O O O Si O O O O Si O Si O O O O O O Si Si O O O Si O O Si Si O O Si O O O Si Si O O O Si O Si O Si O O O O O Si Si Si O O Si Si O Si O Si O Si O O O Si O O O Si O O O Hf O O O Hf Hf Hf O O O Hf Hf O O O O O O O O O O O Hf O O Hf O Hf O Hf O O Hf Hf O O Hf O O Hf Hf Hf O O O O O Hf Hf Hf O O O O O O Hf O O O Hf Hf O O Hf Hf O O O Nb Nb O O O O Nb O O O Sc O O O O Nb O Nb Nb Sc O O O O O", "tags": "10001101011011010100010001101011110100110100101110011000110110110010001012112222121121221212222111111221211221212112211222212111121221121112221211111111111111111111111111", "positions_angstrom": [[0.548, 2.774, 11.527], [0.661, 9.747, 8.43], [6.392, 0.08, 6.166], [7.056, 6.276, 8.055], [8.604, 1.234, 12.246], [6.501, 4.52, 9.866], [3.548, 4.322, 8.677], [0.33, 0.856, 13.351], [1.014, 5.761, 5.808], [9.722, 9.41, 12.109], [7.443, 8.128, 10.868], [2.032, 4.522, 6.106], [3.725, 6.931, 11.909], [6.493, 9.27, 10.18], [0.21, 8.219, 6.312], [8.491, 2.054, 9.71], [8.786, 9.761, 7.155], [3.533, 5.396, 9.862], [6.623, 9.384, 8.58], [3.448, 2.837, 9.325], [7.683, 5.137, 8.986], [3.666, 8.424, 11.231], [4.848, 4.446, 7.708], [6.923, 8.059, 6.23], [3.56, 4.6, 5.455], [10.288, 6.223, 9.804], [4.831, 4.473, 11.956], [0.083, 6.417, 8.219], [1.724, 9.906, 9.657], [8.781, 2.547, 8.18], [4.996, 8.753, 10.416], [2.342, 4.68, 12.22], [1.149, 1.387, 12.02], [2.38, 8.543, 10.238], [0.452, 0.403, 6.052], [0.569, 4.972, 10.423], [10.4, 6.648, 6.609], [6.131, 1.59, 6.733], [0.146, 7.477, 10.756], [4.892, 8.958, 14.869], [1.228, 3.154, 5.658], [0.782, 4.332, 11.907], [7.602, 1.926, 7.292], [0.953, 1.858, 6.618], [9.124, 7.069, 12.804], [5.069, 4.354, 6.101], [8.719, 5.867, 9.985], [6.821, 8.095, 13.341], [6.852, 2.874, 11.708], [2.431, 1.623, 7.228], [10.278, 2.245, 7.673], [9.391, 0.133, 13.084], [7.64, 1.617, 11.037], [3.51, 1.493, 8.42], [5.62, 2.829, 5.781], [5.017, 1.381, 7.886], [7.61, 7.21, 12.226], [6.359, 4.392, 11.479], [8.871, 6.285, 6.122], [3.581, 5.368, 11.486], [1.079, 0.324, 10.82], [7.275, 6.494, 6.464], [7.06, 5.681, 12.17], [10.393, 7.955, 12.298], [2.263, 4.556, 7.718], [8.531, 4.134, 8.048], [6.73, 0.291, 10.747], [10.399, 9.663, 6.985], [6.222, 5.468, 5.709], [3.064, 0.186, 9.229], [1.156, 8.022, 13.324], [7.186, 9.444, 7.045], [1.811, 5.723, 15.827], [3.943, 10.071, 24.533], [3.935, 1.172, 20.874], [8.69, 7.706, 17.354], [9.179, 2.424, 22.532], [7.439, 7.631, 24.488], [7.445, 10.074, 24.536], [5.69, 3.672, 24.116], [5.606, 2.565, 20.374], [7.442, 1.014, 23.011], [5.636, 9.262, 18.964], [10.09, 6.955, 16.08], [3.94, 2.378, 24.483], [9.314, 2.225, 20.325], [3.945, 6.258, 23.01], [9.192, 10.394, 22.722], [4.94, 6.909, 18.566], [3.939, 4.822, 24.541], [0.415, 8.94, 20.377], [2.185, 2.418, 22.53], [0.445, 4.818, 24.545], [9.187, 7.672, 22.53], [5.694, 10.395, 22.718], [7.429, 6.073, 17.446], [3.178, 2.268, 16.64], [3.903, 6.411, 20.813], [2.227, 2.484, 20.425], [8.885, 3.792, 19.006], [2.319, 3.869, 18.844], [5.694, 8.923, 24.108], [5.688, 2.422, 22.528], [0.396, 4.932, 19.172], [7.44, 4.823, 24.545], [9.21, 7.579, 20.421], [8.426, 8.731, 19.06], [0.435, 2.376, 24.486], [9.189, 3.673, 24.12], [4.172, 5.073, 19.121], [5.694, 5.142, 22.726], [2.069, 0.967, 18.958], [7.442, 6.262, 23.016], [0.49, 6.39, 20.896], [2.99, 8.017, 16.121], [2.196, 8.92, 24.108], [0.446, 6.256, 23.013], [2.828, 8.833, 14.212], [9.663, 0.968, 18.745], [2.201, 7.667, 22.524], [7.434, 2.38, 24.488], [3.949, 7.629, 24.481], [9.193, 5.146, 22.733], [2.229, 7.733, 20.377], [3.942, 1.009, 23.008], [5.548, 7.781, 20.294], [0.47, 1.086, 20.906], [3.547, 9.419, 12.484], [7.432, 1.632, 20.795], [0.45, 7.626, 24.48], [3.854, 8.956, 20.731], [2.193, 5.14, 22.723], [9.193, 8.925, 24.113], [7.012, 8.445, 16.364], [5.09, 1.622, 18.668], [0.443, 10.067, 24.539], [1.397, 7.424, 17.06], [3.945, 10.387, 19.195], [3.908, 3.684, 20.692], [2.19, 10.392, 22.719], [0.441, 1.008, 23.013], [2.191, 3.672, 24.116], [0.433, 3.557, 20.604], [5.694, 7.671, 22.524], [2.306, 0.046, 14.975], [2.32, 4.054, 16.743], [5.121, 1.592, 16.58], [6.398, 0.572, 15.645], [8.718, 4.184, 16.004], [7.372, 6.808, 20.84], [4.549, 2.007, 14.662], [0.537, 10.249, 18.972], [6.338, 3.048, 16.855], [1.965, 6.38, 18.734], [0.449, 4.259, 17.286], [10.439, 5.031, 15.145], [3.965, 4.84, 17.133], [2.375, 8.94, 18.662], [9.699, 6.523, 18.73], [10.442, 4.771, 13.192], [2.732, 1.814, 14.545], [4.308, 10.359, 17.118], [7.685, 4.253, 17.481], [6.74, 9.369, 14.77], [4.895, 8.412, 17.04], [6.006, 4.214, 19.289], [8.517, 10.11, 14.331], [1.597, 3.295, 14.995], [2.614, 1.692, 12.651], [0.08, 9.062, 17.495]]}, "structure_after_r2SCAN": {"cell_angstrom": [10.5, 10.5, 30.0], "elements": "O O O O O O Si O O O O Si O Si O O O O O O Si Si O O O Si O O Si Si O O Si O O O Si Si O O O Si O Si O Si O O O O O Si Si Si O O Si Si O Si O Si O Si O O O Si O O O Si O O O Hf O O O Hf Hf Hf O O O Hf Hf O O O O O O O O O O O Hf O O Hf O Hf O Hf O O Hf Hf O O Hf O O Hf Hf Hf O O O O O Hf Hf Hf O O O O O O Hf O O O Hf Hf O O Hf Hf O O O Nb Nb O O O O Nb O O O Sc O O O O Nb O Nb Nb Sc O O O O O", "tags": "10001101011011010100010001101011110100110100101110011000110110110010001012112222121121221212222111111221211221212112211222212111121221121112221211111111111111111111111111", "positions_angstrom": [[0.623, 2.661, 11.442], [0.661, 9.747, 8.43], [6.392, 0.08, 6.166], [7.056, 6.276, 8.055], [8.654, 1.121, 12.212], [6.503, 4.458, 9.83], [3.548, 4.322, 8.677], [0.32, 0.787, 13.369], [1.014, 5.761, 5.808], [9.768, 9.268, 12.239], [7.488, 8.083, 10.81], [2.032, 4.522, 6.106], [3.715, 6.872, 11.952], [6.514, 9.232, 10.174], [0.21, 8.219, 6.312], [8.507, 2.024, 9.707], [8.786, 9.761, 7.155], [3.514, 5.392, 9.871], [6.623, 9.384, 8.58], [3.448, 2.837, 9.325], [7.683, 5.137, 8.986], [3.672, 8.368, 11.225], [4.848, 4.446, 7.708], [6.923, 8.059, 6.23], [3.56, 4.6, 5.455], [10.29, 6.183, 9.794], [4.799, 4.373, 11.91], [0.083, 6.417, 8.219], [1.746, 9.85, 9.637], [8.781, 2.547, 8.18], [5.035, 8.69, 10.468], [2.3, 4.651, 12.232], [1.149, 1.271, 12.001], [2.441, 8.479, 10.166], [0.452, 0.403, 6.052], [0.52, 4.915, 10.442], [10.4, 6.648, 6.609], [6.131, 1.59, 6.733], [0.172, 7.46, 10.701], [4.888, 8.56, 14.845], [1.228, 3.154, 5.658], [0.766, 4.212, 11.895], [7.602, 1.926, 7.292], [0.953, 1.858, 6.618], [9.134, 6.87, 12.677], [5.069, 4.354, 6.101], [8.712, 5.858, 9.991], [6.878, 7.969, 13.278], [6.882, 2.812, 11.704], [2.431, 1.623, 7.228], [10.278, 2.245, 7.673], [9.37, 0.028, 13.13], [7.672, 1.556, 11.031], [3.51, 1.493, 8.42], [5.62, 2.829, 5.781], [5.017, 1.381, 7.886], [7.629, 7.106, 12.127], [6.332, 4.304, 11.436], [8.871, 6.285, 6.122], [3.556, 5.306, 11.493], [1.054, 0.168, 10.845], [7.275, 6.494, 6.464], [6.999, 5.612, 12.111], [10.403, 7.795, 12.277], [2.263, 4.556, 7.718], [8.531, 4.134, 8.048], [6.746, 0.242, 10.751], [10.399, 9.663, 6.985], [6.222, 5.468, 5.709], [3.064, 0.186, 9.229], [1.163, 7.674, 13.281], [7.186, 9.444, 7.045], [1.647, 5.193, 15.835], [3.637, 9.433, 24.506], [3.644, 0.553, 20.846], [8.52, 7.133, 17.341], [8.874, 1.787, 22.505], [7.133, 6.993, 24.461], [7.139, 9.436, 24.509], [5.384, 3.034, 24.089], [5.328, 1.965, 20.373], [7.136, 0.376, 22.984], [5.405, 8.691, 18.96], [9.936, 6.396, 16.081], [3.635, 1.74, 24.456], [9.012, 1.604, 20.26], [3.64, 5.621, 22.983], [8.886, 9.757, 22.695], [4.657, 6.338, 18.552], [3.634, 4.184, 24.514], [0.162, 8.31, 20.353], [1.88, 1.78, 22.504], [0.14, 4.18, 24.519], [8.881, 7.034, 22.503], [5.388, 9.758, 22.692], [7.104, 5.578, 17.353], [2.911, 1.702, 16.634], [3.601, 5.799, 20.793], [1.946, 1.887, 20.401], [8.605, 3.186, 18.955], [2.053, 3.31, 18.852], [5.389, 8.286, 24.081], [5.382, 1.784, 22.501], [0.098, 4.334, 19.142], [7.134, 4.185, 24.518], [8.922, 6.954, 20.398], [8.222, 8.157, 19.056], [0.13, 1.738, 24.459], [8.883, 3.035, 24.093], [3.927, 4.478, 19.139], [5.388, 4.505, 22.699], [1.783, 0.38, 18.934], [7.136, 5.624, 22.989], [0.205, 5.756, 20.863], [2.938, 7.469, 16.044], [1.89, 8.282, 24.082], [0.14, 5.618, 22.986], [2.873, 8.371, 14.138], [9.386, 0.372, 18.686], [1.896, 7.03, 22.497], [7.129, 1.742, 24.462], [3.643, 6.991, 24.454], [8.888, 4.508, 22.706], [1.94, 7.132, 20.339], [3.636, 0.372, 22.981], [5.265, 7.189, 20.266], [0.153, 0.441, 20.87], [3.476, 9.313, 12.503], [7.141, 1.005, 20.769], [0.145, 6.989, 24.453], [3.566, 8.35, 20.69], [1.888, 4.502, 22.696], [8.887, 8.287, 24.086], [6.989, 8.031, 16.313], [4.795, 1.064, 18.668], [0.138, 9.429, 24.512], [1.29, 6.929, 16.976], [3.672, 9.779, 19.153], [3.625, 3.069, 20.697], [1.884, 9.754, 22.693], [0.135, 0.37, 22.986], [1.886, 3.034, 24.089], [0.139, 2.917, 20.547], [5.389, 7.033, 22.497], [2.11, -0.514, 14.933], [2.09, 3.509, 16.743], [4.879, 1.084, 16.618], [6.302, 0.162, 15.808], [8.484, 3.683, 15.997], [7.073, 6.213, 20.818], [4.345, 1.379, 14.71], [0.257, 9.66, 18.972], [6.034, 2.603, 16.869], [1.627, 5.843, 18.672], [0.212, 3.712, 17.242], [10.259, 4.516, 15.158], [3.746, 4.237, 17.154], [2.119, 8.367, 18.615], [9.296, 5.839, 18.743], [10.374, 4.502, 13.186], [2.502, 1.275, 14.553], [4.103, 9.792, 17.093], [7.424, 3.764, 17.444], [6.731, 9.092, 14.802], [4.812, 7.886, 16.979], [5.75, 3.64, 19.343], [8.438, 10.024, 14.348], [1.392, 2.797, 14.997], [2.61, 1.496, 12.662], [-0.152, 8.466, 17.484]]}, "run_times": ["melt and quench of 2 cells with the learned potential PET-MAD, 64 runs (170 atoms): 2,147 to 6,907 s each on 4 vCPUs (AMD EPYC, Intel Xeon).", "r²SCAN relaxation, 126 runs (170 atoms): 148 to 974 s each on 16 vCPUs (AMD EPYC, Intel Xeon).", "HSE06 single point, 4 runs (170 atoms): 543 to 800 s each on 16 vCPUs (AMD EPYC, Intel Xeon)."]}